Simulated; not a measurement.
{"formula": "V5WMo6", "space_group": "Immm", "property": "orbital make-up of the electronic states", "method": {"name": "r²SCAN, with Löwdin's projections of the states", "program": "our DFT code", "known_error": "In our tests on 61 crystals, our DFT code and VASP agreed within 0.05 eV on a centre and 1 point on a share nine times in ten, but another choice of orbitals often changes a share by 10 to 60% of itself, and typically moves a centre by 0.1 eV, or by 0.3 for an early metal's d and 0.7 for a metal's p."}, "notes": ["Our DFT code projects the states on free atoms' orbitals, made orthogonal by Löwdin's method, and our own script averages over energy, so counts and shares are approximate.", "A shell's centre is the mean energy of the middle 80% of its filled states, over all its element's atoms, and its marks are the means around their 10% and 90% points. Its count includes its share of the bonds, so a formally empty shell has one too.", "Energies are from the Fermi level, and states are counted down to −17 eV. A shell may have gaps between its marks, so its centre is a mean and needn't be a level. Weight in a distant band can pull a mark far out, and the centre too.", "Densities of states are of both spins, and are converged to about 5%, except beside narrow peaks and in dips. Those at the Fermi level are averaged over about 0.1 eV, so beside a steep edge they take in its tail.", "The rest of the states lies in shells that aren't named, such as most elements' outer s, or in no orbital, as between the atoms. Most metals' empty p shells aren't projected on, so their neighbours' counts and shares take in part of that weight.", "These states are calculated without spin–orbit coupling, which would split W 5d."], "values": {"filled_shells": {"V 3d": {"electrons_per_atom": 3.9, "centre_eV": -1.65, "lower_mark_eV": -3.6, "upper_mark_eV": -0.4}, "W 5d": {"electrons_per_atom": 4.9, "centre_eV": -2.74, "lower_mark_eV": -4.3, "upper_mark_eV": -0.8}, "Mo 4d": {"electrons_per_atom": 5.3, "centre_eV": -2.27, "lower_mark_eV": -4.0, "upper_mark_eV": -0.6}}, "states_at_the_fermi_level_per_eV_per_atom": 0.53, "mean_states_per_eV_per_atom_in_ranges_from_the_fermi_level": {"−1.5 to 0 eV": 1.29, "−0.3 to 0 eV": 0.66, "0 to 0.3 eV": 0.5, "0 to 1.5 eV": 0.62}, "shares_at_the_fermi_level_percent": {"V 3d": 39, "Mo 4d": 36, "W 5d": 4, "the rest": 21}, "states_at_the_fermi_level_per_eV_per_atom_of_its_element": {"V 3d": 0.5, "W 5d": 0.26, "Mo 4d": 0.38}}, "structure": {"cell": {"a": 4.356, "b": 6.145, "c": 13.051}, "sites": [["V", "2a", 0, 0, 0], ["V", "4i", 0, 0, 0.3327], ["V", "4j", 0.5, 0, 0.1669], ["W", "2d", 0.5, 0, 0.5], ["Mo", "4h", 0, 0.2533, 0.5], ["Mo", "8l", 0, 0.2483, 0.1679]], "relaxed_in": "r²SCAN", "starting_structure": "a calculated one from the Alexandria database"}, "ground_state": {"method": "r²SCAN", "program": "our DFT code", "energy_above_hull_meV_per_atom": 3, "magnetic_order": "none"}, "notes_on_the_results": {"notes": ["Within 1.5 eV of the Fermi level the density of states, per eV and atom and averaged over about 0.1 eV, is highest (1.75) at −0.70 eV. It stays above half of that from −2.83 to −0.28 eV, which reaches beyond those 1.5 eV. Within 1.5 eV of the Fermi level it is lowest (0.44) at +0.55 eV."]}, "run_times": {"this_property": ["Our DFT code, r²SCAN single point with density of states (12 atoms, 9×9×9 k-mesh, 16×16×16 k-mesh for the density of states): 68 s on 16 vCPUs (AMD EPYC)."]}}